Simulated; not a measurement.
{"fragment": "I", "formula": "I", "covered_by": "acac*, 4 in the cell, or 2.5 a nm²", "abbreviations": {"acac": "acetylacetonate, C5H7O2"}, "face": "Ru(0001)", "about": "Part of a network of reactions for the thermal atomic layer deposition of Ru on itself. The slab was cut from the crystal at rev-vdW-DF2's lattice (a = 2.711, c = 4.276 Å), and is 6.4 Å thick, with its lowest 50% of atoms held. In rev-vdW-DF2's tests of this slab with Cl, CO and an adatom, a finer k-mesh than the energies' moved an energy of adsorption by up to 0.01 eV (0.5%), a wider cell (where the site was the same) by 0.01 eV (0.6%), and more held layers by 0.07 eV (3.3%), where the percentages are of those energies' mean size.", "method": "Plane-wave PAW DFT in our DFT code. rev-vdW-DF2 made the structures and vibrations, from starts that learned potentials proposed, and r²SCAN+rVV10, optB88-vdW and RPBE are single points on those structures. optB88-vdW is close kin to rev-vdW-DF2, so their agreement shows little. RPBE has no dispersion, so it binds large fragments too weakly, to the slab and to each other. A star marks what is adsorbed. Energies are electronic, with no zero-point energy unless they say so. PET-MAD ran with D3 dispersion. The slab is Ru100, with its lowest 50 atoms held, in a cell of 1.59 nm² by 25 Å, with a dipole correction. Its k-mesh is 2×2 shifted for structures and 3×3 shifted for energies, which are extrapolated from a Gaussian smearing of 0.2 eV. Each energy had a search for lower electronic states. rev-vdW-DF2's also tested for a magnet, and the other methods have spin only where it found one. In a bond or a structure the slab's atoms are marked (s) and the layer's (l), and z is from the slab's highest atom under the layer alone. Atoms count as bonded within 1.22 times the sum of their covalent radii plus 0.1 Å, and hollows of different stacking aren't told apart. Wavenumbers are with the slab held still, so by the reduced mass the stretch of a bond to one of its atoms is too low, by up to about half where that atom is much the lighter. The layer is held still too, so the stretch of a heavy atom's bond to one of its light atoms can be several times too low. The layer's copies are spectators, and whatever the equation names is added to them. Every structure has that same count, which stay whole on the slab but are arranged anew, and its energy is taken against the layer alone, as its own search arranged it, which needn't be the lowest way. What is added can squeeze the spectators into the rest of a small cell, which can cost more than on a wide face at this coverage. Only a metal atom that is added, bare or in a complex, may bond to spectators, and not if one of its ligands is their like. Any other bond to one counts as another species, and so as another step. Whether such a layer would form, or last at a process's temperature, isn't tested here.", "the_layer_alone_in_rev-vdW-DF2": {"copies_by_their_bonds": {"C to 1 Ru (×2); O to 1 Ru (×2)": 2, "C to 1 Ru (×3); O to 1 Ru; O to 2 Ru": 1, "C to 1 Ru; H to 1 Ru (×2); O to 1 Ru (×2)": 1}}, "known_errors": ["Against 9 binding energies of H, O and small molecules on Ru, Rh and Ir, derived from measurements, the mean absolute error was 0.33 eV (29% of the mean size) in rev-vdW-DF2, 0.49 (43%) in r²SCAN+rVV10, 0.33 (29%) in optB88-vdW and 0.29 (25%) in RPBE. In rev-vdW-DF2, all of them were too strong. RPBE's error is mostly that of NH₃ and two alkanes, which it binds too weakly or not at all. In rev-vdW-DF2, 7 differences between them of over 0.2 eV (0.61 on average) were 25% off, and 100% had the right sign. So rev-vdW-DF2 missed our pass mark (0.2 eV and 25%, with differences under 50% off and 85% right in sign). Trends between faces are barely tested. No measured case had a halogen, a precursor or a large ligand, or was on Mo or a compound.", "That check is of clean faces. Among spectators only two values were checked, water's binding among O on Ru and CO's barrier to burning among O on Rh (with 0.44 of a layer, against the measured 0.5), and the mean absolute error was 0.18 eV (20% of the mean size) in rev-vdW-DF2, 0.33 (37%) in r²SCAN+rVV10, 0.18 (21%) in optB88-vdW and 0.27 (30%) in RPBE. These are too few for a pass.", "A lower arrangement may exist. A fragment that is no step's reactant has seldom had such a start.", "Of 161 random states and tops on covered faces, a search twice as long from another seed found one lower by over 0.1 eV for 29 (18%), by 1.12 eV at most, and only a higher one for 25. It found one for 1 of the 2 that had none.", "In 14 random cases with no spin in the narrower cells, VASP's r²SCAN+rVV10 gave the saddles' heights over their two ends within 0.008 eV of this program's on average (1.0% of their mean size), and 0.04 eV at worst."], "search": "The learned potential PET-MAD relaxed 73 starts, and then 32 changes to the lowest. Another learned potential relaxed the lowest again. DFT relaxed 4 of the proposed structures.", "reaction": "I(g) → I*", "its_energy_eV": {"covered": {"rev-vdW-DF2": -3.4, "r²SCAN+rVV10": -3.58, "optB88-vdW": -3.49, "RPBE": -2.81, "range": "0.77 eV, 23% of their mean size (0.18 eV without RPBE)", "signs": "agree"}, "clean": {"rev-vdW-DF2": -3.7, "r²SCAN+rVV10": -3.9, "optB88-vdW": -3.61, "RPBE": -2.98}}, "rise_from_the_clean_face_eV": {"rev-vdW-DF2": 0.3, "r²SCAN+rVV10": 0.33, "optB88-vdW": 0.11, "RPBE": 0.17, "range": "0.22 eV, 97% of their mean size (0.22 eV without RPBE)", "signs": "agree"}, "in_rev-vdW-DF2": {"bonded": "I to 3 Ru", "bonded_on_the_clean_face": "I to 3 Ru", "bonds_to_the_slab_Å": {"I1–Ru(s)": [2.71, 2.74, 2.86]}, "bader_charge_e": -0.22, "work_function_eV": {"the_layer_alone": 3.63, "with_it": 3.54}, "wavenumbers_cm-1": "51 86 123", "to_the_nearest_spectators_Å": ["I1–H(l) 2.70", "I1–H(l) 3.04", "I1–O(l) 3.57"], "structure_Å": "I1 0.00 0.00 2.14; Ru(s) -1.39 -0.60 -0.14; Ru(s) -0.06 1.76 -0.11; Ru(s) 1.30 -0.60 -0.16; H(l) -2.25 1.42 2.60; H(l) 2.67 -1.42 2.51; O(l) 2.74 2.29 1.98"}, "notes": ["Some of the clean face's values are from a cell of another width."], "run_times": ["a search for a fragment's layers with the learned potential PET-MAD (226 atoms): 8,138 s on 16 vCPUs (AMD EPYC).", "anneals by molecular dynamics, and relaxations with a learned potential, and not DFT (156 atoms): 108 s on one shared H100.", "relaxations with a learned potential, and not DFT, 2 runs (156 to 157 atoms): 2 to 3 s each on one shared H100.", "rev-vdW-DF2 relaxation of a slab in our DFT code, 8 runs (156 to 157 atoms): 301 to 2,596 s each on 16 vCPUs (AMD EPYC, Intel Xeon).", "a run of our DFT code that needed more memory (156 atoms): 382 s on 16 vCPUs (AMD EPYC).", "rev-vdW-DF2 single point on a slab in our DFT code, with a search for lower electronic states (156 atoms): 546 s on 32 vCPUs (AMD EPYC).", "a search for a fragment's poses with the learned potential PET-MAD (101 atoms): 86 s on 16 vCPUs (Intel Xeon).", "a search for a fragment's poses among spectators with the learned potential PET-MAD (157 atoms): 1,281 s on 16 vCPUs (Intel Xeon).", "rev-vdW-DF2 single point on a slab in our DFT code, with a search for lower electronic states, 3 runs (156 to 157 atoms): 96 to 1,074 s each on 16 vCPUs (AMD EPYC).", "r²SCAN+rVV10 single point on a slab in our DFT code, with a search for lower electronic states, 2 runs (156 to 157 atoms): 341 to 575 s each on 16 vCPUs (AMD EPYC).", "optB88-vdW single point on a slab in our DFT code, with a search for lower electronic states, 2 runs (156 to 157 atoms): 125 to 174 s each on 16 vCPUs (AMD EPYC).", "RPBE single point on a slab in our DFT code, with a search for lower electronic states, 2 runs (156 to 157 atoms): 130 to 143 s each on 16 vCPUs (AMD EPYC).", "rev-vdW-DF2 force constants of an adsorbate by finite differences in our DFT code (157 atoms): 395 s on 16 vCPUs (Intel Xeon)."]}